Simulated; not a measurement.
{"formula": "Fe3Ga", "space_group": "P6_3/mmc", "property": "Raman spectrum", "method": {"name": "harmonic modes at Γ, from force constants by displacements in r²SCAN", "program": "The DFT code, with our own scripts for the modes and their symmetries", "known_error": "In our tests on 8 metals, half of 23 measured Raman lines were met within 2.1%, but three were 13 to 15% off."}, "notes": ["The lines' areas aren't calculated.", "Scattering by magnons is left out.", "The k-points can move a metal's low modes far: in our tests a denser mesh raised one by half in one metal, and made a large imaginary one real in another.", "The remaining notes are on the crystal's structure and ground state.", "A real form can lie above another if it is made at high pressure or temperature. DFT can also misrank two forms, as r²SCAN puts rutile above anatase, and hcp Co above bcc.", "r²SCAN puts the magnetic metals Cr, Fe and Co too low in energy beside many of their compounds, so one that has been made can seem unstable, most of all where that element is among its competing phases.", "r²SCAN can give a metal moments that are too large, or that the real one lacks, and can choose the wrong order."], "caution": "Some of these results are doubtful; see the notes after them.", "structure": {"cell": {"a": 5.163, "c": 4.228}, "sites": [["Fe", "6h", 0.8405, 0.681, 0.25], ["Ga", "2c", "1/3", "2/3", 0.25]], "relaxed_in": "r²SCAN", "starting_structure": "a calculated one from the Materials Project"}, "values": {"lines_allowed_by_symmetry": 5, "strongest_line_cm-1": null, "strongest_line_percent_of_area": null, "strongest_line_efficiency_1e-9_per_cm_per_sr": null, "total_efficiency_1e-9_per_cm_per_sr": null, "lines": [{"frequency_cm-1": 92, "symmetry": "E2g", "kinetic_energy_and_motion": "Fe 97%"}, {"frequency_cm-1": 108, "symmetry": "E1g", "kinetic_energy_and_motion": "Fe 100%"}, {"frequency_cm-1": 134, "symmetry": "E2g", "kinetic_energy_and_motion": "Ga 62%, Fe 38%"}, {"frequency_cm-1": 281, "symmetry": "A1g", "kinetic_energy_and_motion": "Fe 100%"}, {"frequency_cm-1": 283, "symmetry": "E2g", "kinetic_energy_and_motion": "Fe 65%, Ga 35%"}], "optical_modes_by_where_symmetry_allows_them": {"Raman": "A1g + E1g + 3E2g", "infrared": "A2u + 2E1u", "neither Raman nor infrared": "A2g + 2B1g + B1u + B2u + E2u"}}, "ground_state": {"method": "r²SCAN", "program": "dft", "energy_above_hull_meV_per_atom": 38, "magnetic_order": "ferromagnetic"}, "notes_on_the_results": {"notes": ["In frozen waves, with the same functional and other k-points, the mode nearest to the one at 92 cm⁻¹ lies at 79, so that frequency is doubtful.", "In r²SCAN the crystal has no gap, so any laser would be in resonance.", "Its harmonic spectrum, by frozen waves, has a mode of 27i cm⁻¹ at M, so the crystal may distort at 0 K, and all of this is for the undistorted structure. r²SCAN can invent an imaginary mode in a magnetic metal: in our test it gave a stable ferromagnet (hcp Co) a large one, in two programs.", "The remaining notes are on the crystal's structure and ground state.", "The crystal lies 38 meV per atom above another structure of this formula, a measured one (COD 1525358) in space group Pm-3m."]}, "run_times": {"this_property": ["r²SCAN finite-difference Γ-point phonons with their ground state (8 atoms, 1,200 k-points, spin-polarised): 5.6 min on 16 vCPUs (AMD EPYC)."]}}